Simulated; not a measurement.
{"title": "On β-ZrF₄(-111), one Zr atom takes 1 CO", "sort": "ligand addition", "process": "A model of a step in thermal atomic layer etching. Materials and reagents are varied systematically, so this pair needn't be a known or workable etch.", "surface": "β-ZrF₄(-111). The reacting atom is one of the top Zr atoms, chosen for its low coordination. It starts with 6 F as neighbours, of which 1 F is terminal.", "notation": "Each energy is that of its equation's right side less the left, so it's negative where energy is released. What isn't in square brackets is a gas.", "series": [{"series": "On fluorides and fluorinated surfaces, a metal atom takes 1 CO", "what_changes": "the surface", "here": "β-ZrF₄(-111)"}, {"series": "On surfaces of ZrF₄, a metal atom takes 1 CO", "what_changes": "the face or the site", "here": "β-ZrF₄(-111)"}, {"series": "On β-ZrF₄(-111), one Zr atom takes 1 of a neutral base", "what_changes": "the ligand", "here": "CO"}, {"series": "On β-ZrF₄(-111), one Zr atom takes one CO after another", "what_changes": "their number", "here": 1}], "method": {"slab": "The slab was cut from the crystal, at r²SCAN+rVV10's lattice, as a stoichiometric and nonpolar one whose ending the learned potential PET-MAD chose. Both its sides were relaxed in r²SCAN+rVV10 before its lowest atoms were held. For this record DFT relaxed all but the 40 held atoms of the slab's 135 (Zr₂₇F₁₀₈), in a periodic cell of 12.59 by 15.35 Å at 112° (1.80 nm²) that is 30 Å high.", "dft": "Plane-wave PAW DFT in our DFT code, with a cutoff of 570 eV (around which the plane waves fade out), the Γ point alone, Gaussian smearing of 0.02 eV and a dipole correction. Each gas is one molecule in a box, at the same cutoff. Structures were converged on r²SCAN+rVV10's own forces, to 0.03 eV/Å unless a doubt says otherwise, by our optimiser, in which a learned potential only chooses the next point. Each energy is then a single point with a search for lower electronic states, magnetic ones included. The values in HSE06-D3(BJ), rev-vdW-DF2, RPBE and ωB97M-V are such single points on r²SCAN+rVV10's structures, and not those methods' own minima or saddles. RPBE has no dispersion term, so can put a state that dispersion binds, as it does a large adsorbed molecule, far too high.", "search": "Each changed surface was searched with the potential PET-MAD-S 1.6, learned from r²SCAN without spin, with D3(BJ) added, in 144 to 480 relaxations from random starts, short hot dynamics, ligands placed anew and hops of anions. Only forms in which every ligand is whole and bonded to the reacting atom, and no other metal atom has moved by over 1.6 Å, were counted. Those counts include a deeper search, from new starts and with more moves of anions, for the surface without its Zr atom and 4 F. The vacancy was also searched without the limit on moves, which gained 0.1 eV at most. Molecules' shapes and spins were searched with the learned potential OrbMol-v2. DFT relaxed the lowest one or few of each, and its own lowest is given. A lower form may exist.", "crystal": "The bulk crystal is ZrF₄ in the space group C2/c, relaxed in r²SCAN+rVV10, with a 3×3×4 mesh of k-points."}, "known_errors": ["This sort of step hasn't been checked against measurements on surfaces.", "A search with twice the effort and another seed led DFT to a form of one of the changed surfaces over 0.1 eV lower in 11 of 46 repeated cases (by up to 1.33 eV). Those repeats were made without any deeper search. On halides, slabs with 1.5 to 2.1 times the atoms changed 12 cases' energies by 0.076 eV on average (2.1% of their mean size), and by at most 0.22. VASP, on the same structures and where it found the same total moments, changed 26 cases' energies by 0.035 eV on average (1.3% of their mean size), and by at most 0.18. A finer k-mesh changed 24 cases' energies by 0.007 eV on average (0.2% of their mean size), and by at most 0.08.", "With two or more ligands on the atom, one search alone can miss a far lower form. ", "Molecules and crystals passed our check of the changes between like cases, against measured or tabulated enthalpies, which include the vibrations that these energies lack. r²SCAN+rVV10's mean errors, with their shares of the enthalpies' mean size, were 0.17 eV (5%) for 19 sublimations of halides, 0.10 eV (9%) for 13 gaseous dimers and adducts, 0.31 eV (33%) for 9 gas reactions that each exchange two to four F for Cl (half of it from InF₃ alone) and 0.33 eV (35%) for 4 reactions that form gaseous acetylacetonates. In the first two groups its values mostly lie above the enthalpies. On r²SCAN+rVV10's structures the four shares were 4, 8, 50 and 52% in HSE06-D3(BJ); 11, 10, 39 and 46% in rev-vdW-DF2; 43, 42, 41 and 53% in RPBE; 4, 5, 35 and 24% in ωB97M-V.", "Energies are electronic ones, extrapolated to no smearing, with no zero-point, thermal or entropy terms and no spin–orbit coupling. They hold for this slab and coverage, and the slab's size wasn't varied for this case.", "These are differences between minima. No barrier was calculated, nor any decomposition of the ligands, and each gas is the one written molecule, though some would condense or form larger ones."], "values": [{"quantity": "energy to take up the last ligand", "definition": "[the starting surface] + CO → [the surface with 1 CO on its Zr atom]", "eV": {"r²SCAN+rVV10": -0.27, "HSE06-D3(BJ)": -0.2, "rev-vdW-DF2": -0.16, "RPBE": 0.19, "ωB97M-V": -0.21}, "agreement": "The 4 methods with dispersion agree on the sign, and span 0.11 eV, or 41% of r²SCAN+rVV10's value. RPBE, without dispersion, has the opposite sign to r²SCAN+rVV10."}, {"quantity": "energy for the atom to leave with its ligands", "definition": "[the surface with 1 CO on its Zr atom] → [the surface without its Zr atom and 4 F] + ZrF₄(CO)", "eV": {"r²SCAN+rVV10": 2.67, "HSE06-D3(BJ)": 2.32, "rev-vdW-DF2": 1.92, "RPBE": 0.23, "ωB97M-V": 2.65}, "agreement": "The 4 methods with dispersion agree on the sign, and span 0.75 eV, or 28% of r²SCAN+rVV10's value. RPBE, without dispersion, has the same sign as r²SCAN+rVV10."}, {"quantity": "energy for the atom to leave as its plain halide", "definition": "[the starting surface] → [the surface without its Zr atom and 4 F] + ZrF₄", "eV": {"r²SCAN+rVV10": 2.75, "HSE06-D3(BJ)": 2.41, "rev-vdW-DF2": 2.02, "RPBE": 0.52, "ωB97M-V": 2.74}, "agreement": "The 4 methods with dispersion agree on the sign, and span 0.73 eV, or 27% of r²SCAN+rVV10's value. RPBE, without dispersion, has the same sign as r²SCAN+rVV10."}, {"quantity": "energy of the whole removal from this site", "definition": "[the starting surface] + CO → [the surface without its Zr atom and 4 F] + ZrF₄(CO)", "eV": {"r²SCAN+rVV10": 2.4, "HSE06-D3(BJ)": 2.12, "rev-vdW-DF2": 1.75, "RPBE": 0.42, "ωB97M-V": 2.44}, "agreement": "The 4 methods with dispersion agree on the sign, and span 0.69 eV, or 29% of r²SCAN+rVV10's value. RPBE, without dispersion, has the same sign as r²SCAN+rVV10."}, {"quantity": "energy of the whole removal from the bulk crystal", "definition": "[one Zr atom's share of the bulk crystal] + CO → ZrF₄(CO)", "eV": {"r²SCAN+rVV10": 2.25, "HSE06-D3(BJ)": 1.99, "rev-vdW-DF2": 1.62, "RPBE": 0.27, "ωB97M-V": 2.32}, "agreement": "The 4 methods with dispersion agree on the sign, and span 0.70 eV, or 31% of r²SCAN+rVV10's value. RPBE, without dispersion, has the same sign as r²SCAN+rVV10."}], "states": {"about": "All of these are r²SCAN+rVV10's, unless a key names another method. An atom's number is its place in the cell, and a bonded neighbour is any atom within about 1.3 times the sum of the covalent radii. A slab's gap and edges are those of the whole thin slab at its k-points, surface states and underside included, so they aren't the material's own. Where a molecule has no bound empty level, its LUMO is a state of its box. The dipole is the whole cell's, and is positive where its positive end is on top. Numbers differ from state to state. Positions are those of the reacting atom, its ligands and their bonded neighbours, or of the atoms around a vacancy, with the vacuum along +z.", "each": [{"state": "the starting surface", "formula": "Zr₂₇F₁₀₈", "bonded_neighbours_Å": {"Zr17": "F112 1.88, F49 1.99, F70 2.06, F61 2.09, F73 2.10, F77 2.11"}, "bonds_that_tie_it_to_the_surface_Å": {"Zr17": [1.99, 2.06, 2.09, 2.1, 2.11]}, "bader_charges_e": {"Zr17": 2.89}, "gap_eV": {"r²SCAN+rVV10": 5.53, "HSE06-D3(BJ)": 7.02}, "band_edges_from_the_vacuum_eV": {"r²SCAN+rVV10": {"highest_filled": -10.1, "lowest_empty": -4.57}, "HSE06-D3(BJ)": {"highest_filled": -11.23, "lowest_empty": -4.21}}, "dipole_e_Å": 0.5, "positions_Å": "Zr17 1.14 2.70 14.74; F49 -0.49 1.56 14.67; F61 -0.09 4.36 14.44; F70 2.49 1.14 14.52; F73 2.74 4.02 14.41; F77 0.91 2.79 12.64; F112 1.22 2.90 16.60"}, {"state": "the surface with 1 CO on its Zr atom", "formula": "Zr₂₇COF₁₀₈", "other_starts_relaxed_by_dft_lie_higher_by_eV": [0.0, 0.39, 0.54], "bonded_neighbours_Å": {"Zr17": "F112 1.89, F49 2.03, F70 2.09, F77 2.11, F73 2.12, F61 2.13, C136 2.63"}, "bonds_that_tie_it_to_the_surface_Å": {"Zr17": [2.03, 2.09, 2.11, 2.12, 2.13]}, "ligands'_bonds_to_metal_atoms_Å": ["CO: C136–Zr17 2.63"], "rise_from_its_starting_place_Å": 0.07, "bader_charges_e": {"Zr17": 2.88, "C136": 1.21, "sum over the ligands": 0.06}, "gap_eV": {"r²SCAN+rVV10": 5.54, "HSE06-D3(BJ)": 7.03}, "band_edges_from_the_vacuum_eV": {"r²SCAN+rVV10": {"highest_filled": -9.85, "lowest_empty": -4.31}, "HSE06-D3(BJ)": {"highest_filled": -10.97, "lowest_empty": -3.94}}, "dipole_e_Å": 0.76, "positions_Å": "Zr17 1.11 2.65 14.81; F49 -0.63 1.63 14.66; F61 -0.13 4.33 14.39; F70 2.58 1.20 14.49; F73 2.72 3.97 14.37; F77 0.88 2.73 12.72; F112 1.15 3.43 16.53; C136 0.98 0.71 16.57; O137 0.85 -0.11 17.33"}, {"state": "CO", "formula": "CO", "bader_charges_e": {"C1": 1.21}}, {"state": "the surface without its Zr atom and 4 F", "formula": "Zr₂₆F₁₀₄", "other_starts_relaxed_by_dft_lie_higher_by_eV": [0.15, 0.15, 0.18, 0.33], "bonded_neighbours_Å": {"F58": "Zr11 1.89", "F73": "Zr9 2.07, Zr12 2.27", "F67": "Zr14 1.88", "F107": "Zr10 1.88", "Zr11": "F58 1.89, F71 2.02, F105 2.02, F70 2.05, F44 2.08, F59 2.09", "Zr10": "F107 1.88, F55 2.07, F75 2.08, F56 2.09, F57 2.11, F52 2.13, F110 2.28", "Zr5": "F113 1.87, F95 1.99, F102 2.05, F40 2.07, F38 2.07, F94 2.14", "Zr12": "8 F at 2.07 to 2.27"}, "gap_eV": {"r²SCAN+rVV10": 5.57, "HSE06-D3(BJ)": 7.06}, "dipole_e_Å": 0.59, "positions_Å": "Zr5 -2.68 0.66 13.76; Zr10 4.08 5.87 13.94; Zr11 -1.80 5.21 13.11; Zr12 3.36 3.15 10.77; F58 -1.34 3.99 14.48; F67 3.82 1.12 14.95; F73 1.38 3.25 11.87; F107 3.25 5.22 15.50"}, {"state": "ZrF₄(CO)", "formula": "ZrCOF₄", "bonded_neighbours_Å": {"Zr1": "F5 1.90, F3 1.91, F2 1.91, F4 1.91, C6 2.70"}, "bader_charges_e": {"Zr1": 2.75, "F2": -0.7, "F3": -0.7, "F4": -0.7, "F5": -0.69, "C6": 1.2}, "homo_lumo_gap_eV": {"r²SCAN+rVV10": 7.01, "HSE06-D3(BJ)": 8.59}, "positions_Å": "Zr1 8.32 9.17 7.81; F2 9.12 7.70 6.89; F3 6.54 8.86 8.41; F4 9.45 10.02 9.10; F5 8.11 10.49 6.46; C6 8.62 7.30 9.73; O7 8.75 6.52 10.53"}, {"state": "ZrF₄", "formula": "ZrF₄", "bonded_neighbours_Å": {"Zr1": "F5 1.90, F3 1.90, F2 1.90, F4 1.90"}, "bader_charges_e": {"Zr1": 2.75, "F5": -0.69}}]}, "run_times": ["r²SCAN+rVV10 relaxation in our DFT code, with the learned potential PET-MAD choosing the steps, 15 runs (130 to 137 atoms): 48 to 155 s each on 16 vCPUs (AMD EPYC).", "r²SCAN+rVV10 single point in our DFT code, with a search for lower electronic states, 15 runs (130 to 137 atoms): 89 to 253 s each on 16 vCPUs (AMD EPYC, Intel Xeon).", "search for low forms with the learned potential PET-MAD and D3(BJ), 5 runs (130 to 137 atoms): 2,089 to 2,965 s each on 16 vCPUs (AMD EPYC, Intel Xeon).", "search for low forms with the learned potential PET-MAD and D3(BJ) (135 atoms): 2,997 s on 32 vCPUs (AMD EPYC).", "rev-vdW-DF2 single point in our DFT code, with a search for lower electronic states, 4 runs (130 to 137 atoms): 48 to 296 s each on 16 vCPUs (AMD EPYC, Intel Xeon).", "RPBE single point in our DFT code, with a search for lower electronic states, 4 runs (130 to 137 atoms): 39 to 74 s each on 16 vCPUs (AMD EPYC).", "HSE06-D3(BJ) single point in our DFT code, with a search for lower electronic states, 3 runs (130 to 135 atoms): 20 to 23 s each on one H200.", "ωB97M-V single point in our DFT code, with a search for lower electronic states (135 atoms): 58 s on one H100.", "HSE06-D3(BJ) single point in our DFT code, with a search for lower electronic states (137 atoms): 713 s on 16 vCPUs (Intel Xeon).", "ωB97M-V single point in our DFT code, with a search for lower electronic states (137 atoms): 4,284 s on 16 vCPUs (Intel Xeon).", "search for a molecule's low forms with the learned potential OrbMol-v2, 3 runs (3 to 7 atoms): 7 to 16 s each on 8 vCPUs (AMD EPYC, Intel Xeon).", "r²SCAN+rVV10 relaxation of a molecule in our DFT code, with the learned potential OrbMol-v2 choosing the steps, 3 runs (2 to 7 atoms): 11 to 43 s each on 16 vCPUs (AMD EPYC).", "r²SCAN+rVV10 single point of a molecule in our DFT code, with a search for lower electronic states, 3 runs (2 to 7 atoms): 36 to 63 s each on 8 vCPUs (AMD EPYC).", "rev-vdW-DF2 single point of a molecule in our DFT code, with a search for lower electronic states, 3 runs (2 to 7 atoms): 18 to 70 s each on 8 vCPUs (AMD EPYC, Intel Xeon).", "RPBE single point of a molecule in our DFT code, with a search for lower electronic states, 3 runs (2 to 7 atoms): 11 to 40 s each on 8 vCPUs (AMD EPYC, Intel Xeon).", "HSE06-D3(BJ) single point of a molecule in our DFT code, with a search for lower electronic states (2 atoms): 18 s on 8 vCPUs (AMD EPYC).", "ωB97M-V single point of a molecule in our DFT code, with a search for lower electronic states (2 atoms): 92 s on 8 vCPUs (AMD EPYC).", "ωB97M-V single point in our DFT code, with a search for lower electronic states, 2 runs (130 atoms): 57 to 63 s each on one H200.", "HSE06-D3(BJ) single point of a molecule in our DFT code, with a search for lower electronic states, 2 runs (5 to 7 atoms): 8 to 12 s each on one H200.", "ωB97M-V single point of a molecule in our DFT code, with a search for lower electronic states, 2 runs (5 to 7 atoms): 14 s each on one H200.", "r²SCAN+rVV10 single point of the bulk crystal in our DFT code, with a search for lower electronic states (30 atoms): 18 s on 16 vCPUs (AMD EPYC).", "rev-vdW-DF2 single point of the bulk crystal in our DFT code, with a search for lower electronic states (30 atoms): 11 s on 16 vCPUs (AMD EPYC).", "RPBE single point of the bulk crystal in our DFT code, with a search for lower electronic states (30 atoms): 10 s on 16 vCPUs (AMD EPYC).", "HSE06-D3(BJ) single point of the bulk crystal in our DFT code, with a search for lower electronic states (30 atoms): 23 s on one H200.", "ωB97M-V single point of the bulk crystal in our DFT code, with a search for lower electronic states (30 atoms): 36 s on one H200."]}